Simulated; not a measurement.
{"formula": "Ni2SnGe", "space_group": "Pbcm", "property": "relaxed structure and formation energy", "method": {"name": "r²SCAN", "program": "dft", "known_error": "On alloys and other crystals with few anions or none in our tests, it missed measured formation enthalpies by 0.05 eV per atom and volumes by 1.5% on average. Its competing phases and elements may have used any of our builds. Put on one zero, their energies agreed within 0.13 meV per atom in nine of ten, but about one magnetic run in fifty ended in another state."}, "notes": ["The values with spin–orbit coupling rest on a further run, with no atom moved. All the others leave it out.", "The hull is built from a list of measured and predicted phases of these elements, in the same method. Most of those were relaxed by a learned potential and then loosely by DFT, which in a few left the potential's cell as it was.", "In our tests the cohesive energies of 22 transition metals missed by 0.4 eV per atom on average, and a compound carries its elements' errors in proportion.", "The states at the Fermi level are averaged over about 0.1 eV.", "A label such as Ni1 counts that element's sites, in the structure's order.", "The formation energy is relative to ferromagnetic fcc Ni, grey Sn and diamond Ge.", "r²SCAN puts grey tin, the reference for Sn, about 0.1 eV per atom too far below white tin, the metal (against the real difference in Mehl et al., arXiv:2010.07168). So a metal's formation energy can be about 0.1 eV too high for each Sn atom, as our fit to measured intermetallics also finds, with a wide scatter. That changes its energy above the hull only where elemental Sn is a competing phase."], "structure": {"cell": {"a": 7.145, "b": 6.77, "c": 5.025}, "sites": [["Ni", "4c", 0.0915, 0.25, 0], ["Ni", "4c", 0.6591, 0.25, 0], ["Sn", "4d", 0.3754, 0.086, 0.25], ["Ge", "4d", 0.1253, 0.5534, 0.25]], "relaxed_in": "r²SCAN", "before_relaxation": {"source": "a calculated one from the Alexandria database", "space_group": "P2_1/c", "cell": {"a": 7.006, "b": 6.515, "c": 5.444, "beta": 90.11}, "sites": [["Ni", "4e", 0.0858, 0.2075, 0.002], ["Ni", "4e", 0.3321, 0.7269, 0.4933], ["Sn", "4e", 0.3779, 0.0934, 0.2714], ["Ge", "4e", 0.122, 0.5504, 0.2009]]}}, "values": {"formation_energy_eV_per_atom": -0.22, "energy_above_hull_meV_per_atom": 16, "cohesive_energy_eV_per_atom": 4.33, "band_gap_eV": 0.0, "states_at_fermi_level_per_eV_per_atom": 0.49, "unenhanced_sommerfeld_coefficient_mJ_per_K2_per_mol_of_atoms": 1.15, "density_g_per_cm3": 8.44, "volume_Å3_per_atom": 15.19, "magnetic_order": "none", "formation_energy_with_spin_orbit_eV_per_atom": -0.219, "band_gap_with_spin_orbit_eV": 0.0, "states_at_fermi_level_with_spin_orbit_per_eV_per_atom": 0.49, "dimensions_of_bonding": 3, "is_polar": false, "nearest_neighbours_Å": {"Ni–Ge": 2.39, "Ni–Sn": 2.61}, "neighbours": {"Ni1": "4 Ge (2 at 2.40 and 2 at 2.42 Å), 2 Ni at 2.51 Å and 2 Sn at 2.63 Å", "Ni2": "2 Ge at 2.39 Å, 2 Ni at 2.51 Å and 4 Sn (2 at 2.61 and 2 at 2.63 Å)", "Sn": "6 Ni (2 at 2.61 and 4 at 2.63 Å), 2 Ge at 3.22 Å and 4 Sn (2 at 3.29 and 2 at 3.35 Å)", "Ge": "6 Ni (2 at 2.39, 2 at 2.40 and 2 at 2.42 Å)"}, "shortest_distances_of_other_pairs_Å": {"Ge–Ge": 3.17}, "lowest_mixture_of_other_formulas": [{"formula": "NiGe", "space_group": "Pnma", "share_of_atoms": 0.5, "formation_energy_eV_per_atom": -0.263, "structure_is_from": "the Materials Project"}, {"formula": "NiSn", "space_group": "P6_3/mmc", "share_of_atoms": 0.5, "formation_energy_eV_per_atom": -0.21}], "energy_above_that_mixture_meV_per_atom": 16}, "notes_on_the_results": {"notes": ["DFT reaches this structure both by itself and after a learned potential has taken the relaxation's first steps. No distortion of lower symmetry was looked for, except any that an order of spins or orbitals brings, so the crystal may be unstable against one.", "The crystal's relaxation began in space group P2_1/c with 16 atoms in the primitive cell, and ended within 0.03 Å of the higher symmetry of space group Pbcm.", "Another structure of this formula, one from Alexandria in space group P2_1/c, lies 14 meV per atom above the crystal.", "No lower state came from starting with parallel or opposed spins."]}, "run_times": {"relaxation_and_ground_state": ["The learned potential PET-OMat, first guess at the structure, which DFT may not use (16 atoms): 12 s on 4 vCPUs (AMD EPYC).", "r²SCAN single point, 7 runs (16 atoms): from 18 s (144 k-points, light settings) to 2.2 min (144 k-points, spin-polarised, light settings) on 4 vCPUs, summing to 5.9 min.", "r²SCAN single point, 5 runs (16 atoms, 144 k-points, spin-polarised, light settings): 15 to 45 s each on 16 vCPUs (AMD EPYC), summing to 2.1 min.", "r²SCAN single point (16 atoms, 144 k-points, spin-polarised, light settings): 3 s on one H100 GPU.", "r²SCAN relaxation, 3 runs (16 atoms): from 27 s (160 k-points, 5 steps) to 44 s (160 k-points, 14 steps) on 16 vCPUs (AMD EPYC), summing to 1.9 min.", "r²SCAN relaxation (16 atoms, 60 k-points, 5 steps): 21 s on 4 vCPUs (Intel Xeon 6975P-C).", "r²SCAN relaxation (16 atoms, 160 k-points, 20 steps): 8 s on one H100 GPU.", "r²SCAN single point with band energies (16 atoms, 200 k-points, bands at 273 k-points): 30 s on 16 vCPUs (AMD EPYC).", "r²SCAN single point with density of states (16 atoms, 72 k-points, 576-point k-mesh for the density of states): 31 s on 4 vCPUs (Intel Xeon 6975P-C).", "r²SCAN+SOC single point with density of states (16 atoms, 72 k-points, 576-point k-mesh for the density of states): 91 s on 16 vCPUs (AMD EPYC).", "Together these used 2.1 vCPU-hours and 11 s of an H100."]}}